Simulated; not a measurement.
{"formula": "Ho", "space_group": "P6_3/mmc", "property": "magnetic ground state among collinear orders", "method": {"name": "r²SCAN", "program": "our DFT code", "known_error": "On metals with no moment on V to Ni or in an f shell in our tests, it told rightly whether a magnet has a net moment or is an antiferromagnet in 4 of 7, gave moments to 7 of 18 that have no magnetic order, and made weak magnets' moments several times too large. Its competing phases and elements may have used one too. Put on one zero, their energies agreed within 0.13 meV per atom in nine of ten, but about one magnetic run in fifty ended in another state."}, "notes": ["The moments are spins alone, and a site's is that within a sphere whose radius is about 0.4 of its atom's shortest bond.", "Ho is calculated as trivalent, with its 4f electrons held in the core, so their moment and levels are left out. Its PAW file is pslibrary's, regenerated with an added f projector that was set by agreement with VASP.", "r²SCAN can give a metal moments that are too large, or that the real one lacks, and can choose the wrong order."], "caution": "Some of these results are doubtful; see the notes after them.", "values": {"magnetic_order_without_4f_moments": "ferromagnetic", "kind_of_order_is_decided_in_this_method": false, "net_moment_without_4f_moments_μB_per_formula_unit": 0.59, "magnetisation_without_4f_moments_T": 0.22, "site_moments_without_4f_moments_μB": {"Ho": 0.34}, "spin_polarisation_at_fermi_level_percent_without_4f_moments": -1, "list_of_orders": [{"order": "parallel spins", "energy_meV_per_magnetic_atom": 0}, {"order": "spins opposed in half of the Ho–Ho pairs at 3.53 Å (0.2 μB on Ho)", "energy_meV_per_magnetic_atom": 4.6}, {"order": "no moments", "energy_meV_per_magnetic_atom": 26}]}, "structure": {"cell": {"a": 3.577, "c": 5.72}, "sites": [["Ho", "2c", "1/3", "2/3", 0.25]], "relaxed_in": "r²SCAN", "starting_structure": "a measured one from the Crystallography Open Database"}, "measured": ["The measured magnetic order is ferromagnetic, in a commensurate conical pattern, at low temperature (quoted by Groitl et al., Scientific Reports, 2017). The calculation holds the 4f electrons of Ho in the core, and so leaves out their moments.", "A real order can be non-collinear, or repeat over a longer distance than any of the few arrangements that are calculated."], "ground_state": {"method": "r²SCAN", "program": "our DFT code", "energy_above_hull_meV_per_atom": 0}, "notes_on_the_results": {"notes": ["By their coarse meshes of k-points, the list's energies can be several meV off.", "Its only moments lie outside the 4f shells of Ho. The real crystal's order would be set by the 4f moments, which are left out.", "The polarisation is averaged over about 0.1 eV, and is negative since it favours the minority spin.", "The magnetic order is undecided, since the lowest states are too close to rank with confidence. One of them has opposed spins and no net moment, and the values are for another.", "This is the lowest state found from seven collinear starts. The list's distances and energies, per Ho, are from rougher runs with fewer k-points, on the structure relaxed from parallel spins. With the two compared states relaxed and with the full k-points, the best other state lies 3.7 meV per Ho higher."]}}